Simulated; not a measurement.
{"series": "A free film of a compound in the phase antipolar orthorhombic (Pbca) with (211) faces, 4 layers of cations thick, at its crystal's own lattice, bare", "what_changes": "the compound", "about": "These values are gathered from the members' own records, and the series may have further members that aren't given here. A pair of members is compared in the methods that have both. The methods disagree on it if two put it in opposite orders, each by more than any stated margin, and it's otherwise too close to tell if one is within that margin. Signs are counted likewise. A percentage is null where the mean size is within the margin. Agreement between methods doesn't show that they're right.", "quantities": [{"quantity": "the mean surface energy of its two faces, in J/m²", "methods_and_checks": ["Single points, in VASP unless another code is named, on r²SCAN+rVV10 structures that the learned potential PET-MAD searched, at 0 K with static nuclei. One-shot HSE06 is HSE06's energy and levels on r²SCAN+rVV10's orbitals, without self-consistency. r²SCAN+rVV10's bare surface energies, as means over Wulff shapes, against 17 measured on oxides, nearly all by calorimetry on powders: 28% off on average (our mark is 25%), and 7 are too large in size; the changes between them are 79% off (mark 50%), and 37 of 49 go the right way. This missed our marks. The measurements disagree too: monoclinic ZrO2 has 3.45 J/m² by its heat of solution (Radha et al., 2009), and 1.93 by that of adsorbing water (Drazin and Castro, 2015). r²SCAN+rVV10's shifts of the outer atoms, against 18 from diffraction on TiO2, Al2O3, MgO and ZnO: 64% off on average (our mark is 40%), and 12 are too large in size; 16 of 18 have the right sign. This missed our marks. A search with twice the effort, from another seed, found a lower form, by over 0.02 J/m², in 0 of 40 bare films that keep their phase. The largest gain was 0.00 J/m², or 0% of their mean surface energy. The records give the forms so found, but a film with no such start may have missed as much."], "members": [{"member": "HfO2", "r²SCAN+rVV10": 1.638, "r²SCAN": 1.377, "PBEsol": 1.298, "LDA": 1.549, "one-shot HSE06": 1.239}, {"member": "ZrO2", "r²SCAN+rVV10": 1.483, "r²SCAN": 1.243, "PBEsol": 1.193, "LDA": 1.436, "one-shot HSE06": 1.146}, {"member": "Hf0.5Zr0.5O2", "r²SCAN+rVV10": 1.557, "r²SCAN": 1.306, "PBEsol": 1.243, "LDA": 1.49, "one-shot HSE06": 1.192, "PBEsol in Quantum ESPRESSO": 1.258}], "agreement": {"margin": 0.02, "all methods": {"on_each_member's_sign": {"agree": 3, "disagree": 0}, "on_each_pair's_order": {"agree": 3, "disagree": 0}}, "r²SCAN against r²SCAN+rVV10": {"on_each_member's_sign": {"agree": 3, "disagree": 0}, "on_each_pair's_order": {"agree": 3, "disagree": 0}, "mean_difference": -0.251, "mean_absolute_difference_as_percent_of_the_mean_size": 16.1, "mean_absolute_difference_in_changes_between_members_as_percent_of_their_mean_size": 13.5}, "PBEsol against r²SCAN+rVV10": {"on_each_member's_sign": {"agree": 3, "disagree": 0}, "on_each_pair's_order": {"agree": 3, "disagree": 0}, "mean_difference": -0.315, "mean_absolute_difference_as_percent_of_the_mean_size": 20.2, "mean_absolute_difference_in_changes_between_members_as_percent_of_their_mean_size": 32.3}, "LDA against r²SCAN+rVV10": {"on_each_member's_sign": {"agree": 3, "disagree": 0}, "on_each_pair's_order": {"agree": 3, "disagree": 0}, "mean_difference": -0.0677, "mean_absolute_difference_as_percent_of_the_mean_size": 4.3, "mean_absolute_difference_in_changes_between_members_as_percent_of_their_mean_size": 27.1}, "one-shot HSE06 against r²SCAN+rVV10": {"on_each_member's_sign": {"agree": 3, "disagree": 0}, "on_each_pair's_order": {"agree": 3, "disagree": 0}, "mean_difference": -0.367, "mean_absolute_difference_as_percent_of_the_mean_size": 23.5, "mean_absolute_difference_in_changes_between_members_as_percent_of_their_mean_size": 40.0}}}, {"quantity": "the film's energy over the compound's usual crystal, in meV per cation", "methods_and_checks": ["Single points, in VASP unless another code is named, on r²SCAN+rVV10 structures that the learned potential PET-MAD searched, at 0 K with static nuclei. One-shot HSE06 is HSE06's energy and levels on r²SCAN+rVV10's orbitals, without self-consistency. r²SCAN+rVV10's bare surface energies, as means over Wulff shapes, against 17 measured on oxides, nearly all by calorimetry on powders: 28% off on average (our mark is 25%), and 7 are too large in size; the changes between them are 79% off (mark 50%), and 37 of 49 go the right way. This missed our marks. The measurements disagree too: monoclinic ZrO2 has 3.45 J/m² by its heat of solution (Radha et al., 2009), and 1.93 by that of adsorbing water (Drazin and Castro, 2015). r²SCAN+rVV10's shifts of the outer atoms, against 18 from diffraction on TiO2, Al2O3, MgO and ZnO: 64% off on average (our mark is 40%), and 12 are too large in size; 16 of 18 have the right sign. This missed our marks. A search with twice the effort, from another seed, found a lower form, by over 0.02 J/m², in 0 of 40 bare films that keep their phase. The largest gain was 0.00 J/m², or 0% of their mean surface energy. The records give the forms so found, but a film with no such start may have missed as much."], "members": [{"member": "HfO2", "r²SCAN+rVV10": 595.7, "r²SCAN": 524.6, "PBEsol": 495.4, "LDA": 569.6, "one-shot HSE06": 489.3}, {"member": "ZrO2", "r²SCAN+rVV10": 547.8, "r²SCAN": 481.3, "PBEsol": 464.8, "LDA": 536.5, "one-shot HSE06": 461.8}, {"member": "Hf0.5Zr0.5O2", "r²SCAN+rVV10": 569.7, "r²SCAN": 500.8, "PBEsol": 478.6, "LDA": 551.5, "one-shot HSE06": 474.4}], "agreement": {"margin": 3.0, "all methods": {"on_each_member's_sign": {"agree": 3, "disagree": 0}, "on_each_pair's_order": {"agree": 3, "disagree": 0}}, "r²SCAN against r²SCAN+rVV10": {"on_each_member's_sign": {"agree": 3, "disagree": 0}, "on_each_pair's_order": {"agree": 3, "disagree": 0}, "mean_difference": -68.8, "mean_absolute_difference_as_percent_of_the_mean_size": 12.1, "mean_absolute_difference_in_changes_between_members_as_percent_of_their_mean_size": 9.6}, "PBEsol against r²SCAN+rVV10": {"on_each_member's_sign": {"agree": 3, "disagree": 0}, "on_each_pair's_order": {"agree": 3, "disagree": 0}, "mean_difference": -91.5, "mean_absolute_difference_as_percent_of_the_mean_size": 16.0, "mean_absolute_difference_in_changes_between_members_as_percent_of_their_mean_size": 36.1}, "LDA against r²SCAN+rVV10": {"on_each_member's_sign": {"agree": 3, "disagree": 0}, "on_each_pair's_order": {"agree": 3, "disagree": 0}, "mean_difference": -18.5, "mean_absolute_difference_as_percent_of_the_mean_size": 3.2, "mean_absolute_difference_in_changes_between_members_as_percent_of_their_mean_size": 30.9}, "one-shot HSE06 against r²SCAN+rVV10": {"on_each_member's_sign": {"agree": 3, "disagree": 0}, "on_each_pair's_order": {"agree": 3, "disagree": 0}, "mean_difference": -95.9, "mean_absolute_difference_as_percent_of_the_mean_size": 16.8, "mean_absolute_difference_in_changes_between_members_as_percent_of_their_mean_size": 42.6}}}, {"quantity": "the film's gap, in eV", "methods_and_checks": ["Single points, in VASP unless another code is named, on r²SCAN+rVV10 structures that the learned potential PET-MAD searched, at 0 K with static nuclei. One-shot HSE06 is HSE06's energy and levels on r²SCAN+rVV10's orbitals, without self-consistency. The crystals' ionisation energies in HSE06, one-shot or self-consistent, against 9 from photoemission on oxides and GaN: 7% off on average (our mark is 10%), and 3 are too large in size; the changes between them are 71% off (mark 50%), and 24 of 27 go the right way. This missed our marks. A search with twice the effort, from another seed, found a lower form, by over 0.02 J/m², in 0 of 40 bare films that keep their phase. The largest gain was 0.00 J/m², or 0% of their mean surface energy. The records give the forms so found, but a film with no such start may have missed as much. One-shot gaps are wider than self-consistent ones by 10% in TiO2, 32% in CeO2, and within 5% of them in our other compounds that had both."], "members": [{"member": "HfO2", "r²SCAN+rVV10": 4.34, "one-shot HSE06": 5.57}, {"member": "ZrO2", "r²SCAN+rVV10": 4.02, "one-shot HSE06": 5.21}, {"member": "Hf0.5Zr0.5O2", "r²SCAN+rVV10": 4.1, "one-shot HSE06": 5.31}], "agreement": {"margin": 0.05, "one-shot HSE06 against r²SCAN+rVV10": {"on_each_member's_sign": {"agree": 3, "disagree": 0}, "on_each_pair's_order": {"agree": 3, "disagree": 0}, "mean_difference": 1.21, "mean_absolute_difference_as_percent_of_the_mean_size": 29.1, "mean_absolute_difference_in_changes_between_members_as_percent_of_their_mean_size": 12.5}}}, {"quantity": "the crystal's ionisation energy through the film's faces, as their mean, in eV", "methods_and_checks": ["Single points, in VASP unless another code is named, on r²SCAN+rVV10 structures that the learned potential PET-MAD searched, at 0 K with static nuclei. One-shot HSE06 is HSE06's energy and levels on r²SCAN+rVV10's orbitals, without self-consistency. The crystals' ionisation energies in HSE06, one-shot or self-consistent, against 9 from photoemission on oxides and GaN: 7% off on average (our mark is 10%), and 3 are too large in size; the changes between them are 71% off (mark 50%), and 24 of 27 go the right way. This missed our marks. A search with twice the effort, from another seed, found a lower form, by over 0.02 J/m², in 0 of 40 bare films that keep their phase. The largest gain was 0.00 J/m², or 0% of their mean surface energy. The records give the forms so found, but a film with no such start may have missed as much. One-shot gaps are wider than self-consistent ones by 10% in TiO2, 32% in CeO2, and within 5% of them in our other compounds that had both."], "members": [{"member": "HfO2", "r²SCAN+rVV10": 7.6, "one-shot HSE06": 8.36}, {"member": "ZrO2", "r²SCAN+rVV10": 7.43, "one-shot HSE06": 8.17}, {"member": "Hf0.5Zr0.5O2", "r²SCAN+rVV10": 7.5, "one-shot HSE06": 8.25}], "agreement": {"margin": 0.05, "one-shot HSE06 against r²SCAN+rVV10": {"on_each_member's_sign": {"agree": 3, "disagree": 0}, "on_each_pair's_order": {"agree": 3, "disagree": 0}, "mean_difference": 0.75, "mean_absolute_difference_as_percent_of_the_mean_size": 10.0, "mean_absolute_difference_in_changes_between_members_as_percent_of_their_mean_size": 11.8}}}, {"quantity": "the mean surface stress, in N/m", "methods_and_checks": ["Single points, in VASP unless another code is named, on r²SCAN+rVV10 structures that the learned potential PET-MAD searched, at 0 K with static nuclei. One-shot HSE06 is HSE06's energy and levels on r²SCAN+rVV10's orbitals, without self-consistency. It hasn't been checked against measurements. A search with twice the effort, from another seed, found a lower form, by over 0.02 J/m², in 0 of 40 bare films that keep their phase. The largest gain was 0.00 J/m², or 0% of their mean surface energy. The records give the forms so found, but a film with no such start may have missed as much."], "members": [{"member": "HfO2", "r²SCAN+rVV10": 4.03}, {"member": "ZrO2", "r²SCAN+rVV10": 3.65}, {"member": "Hf0.5Zr0.5O2", "r²SCAN+rVV10": 3.84}]}]}